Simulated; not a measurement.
{"formula": "La3Pt3Zn", "space_group": "Cmcm", "property": "relaxed structure and formation energy", "method": {"name": "r²SCAN", "program": "our DFT code", "known_error": "On alloys and other crystals with few anions or none in our tests, it missed measured formation enthalpies by 0.05 eV per atom and volumes by 1.5% on average. Its competing phases and elements may have used any of our builds. Put on one zero, their energies agreed within 0.13 meV per atom in nine of ten, but about one magnetic run in fifty ended in another state."}, "notes": ["A learned potential took the relaxation's first steps, and DFT finished it. No distortion of lower symmetry was looked for, except any that an order of spins or orbitals brings, so the crystal may be unstable against one.", "The values with spin–orbit coupling rest on a further run, with no atom moved. All the others leave it out. In our tests on six compounds, our DFT code and VASP differed by 0.01 eV per atom on average in the coupling's effect on the formation energy.", "The hull is built from a list of measured and predicted phases of these elements, in the same method. Most of those were relaxed by a learned potential and then loosely by DFT, which in a few left the potential's cell as it was.", "In our tests the cohesive energies of 22 transition metals missed by 0.4 eV per atom on average, and a compound carries its elements' errors in proportion.", "The states at the Fermi level are averaged over about 0.1 eV.", "A label such as La1 counts that element's sites, in the structure's order.", "The formation energy is relative to double hcp La, fcc Pt and hcp Zn.", "Our list of phases has no other structure of this formula, so none was compared."], "values": {"formation_energy_eV_per_atom": -1.083, "energy_above_hull_meV_per_atom": 61, "cohesive_energy_eV_per_atom": 5.41, "band_gap_eV": 0.0, "states_at_fermi_level_per_eV_per_atom": 0.7, "unenhanced_sommerfeld_coefficient_mJ_per_K2_per_mol_of_atoms": 1.65, "density_g_per_cm3": 10.65, "volume_Å3_per_atom": 23.77, "magnetic_order": "none", "formation_energy_with_spin_orbit_eV_per_atom": -1.06, "band_gap_with_spin_orbit_eV": 0.0, "states_at_fermi_level_with_spin_orbit_per_eV_per_atom": 0.67, "dimensions_of_bonding": 3, "is_polar": false, "nearest_neighbours_Å": {"Pt–Zn": 2.63, "La–Pt": 2.98}, "neighbours": {"La1": "7 Pt (1 at 2.98, 4 at 3.21 and 2 at 3.24 Å), 6 La (2 at 3.58 and 4 at 3.89 Å) and 2 Zn at 3.61 Å", "La2": "6 Pt at 3.01 to 3.18 Å, 3 Zn (2 at 3.43 and 1 at 3.55 Å) and 5 La (1 at 3.58, 2 at 3.85 and 2 at 3.89 Å)", "Pt1": "7 La (1 at 2.98, 4 at 3.01 and 2 at 3.24 Å) and 2 Pt at 2.98 Å", "Pt2": "2 Zn at 2.63 Å (109° apart), 2 Pt at 2.98 and 3.07 Å and 6 La at 3.09 to 3.21 Å", "Zn": "4 Pt at 2.63 Å and 8 La (4 at 3.43, 2 at 3.55 and 2 at 3.61 Å) [icosahedron]"}, "lowest_mixture_of_other_formulas": [{"formula": "LaPt", "space_group": "Cmcm", "share_of_atoms": 0.571, "formation_energy_eV_per_atom": -1.273, "structure_is_from": "the Materials Project"}, {"formula": "LaPtZn", "space_group": "Pnma", "share_of_atoms": 0.429, "formation_energy_eV_per_atom": -0.972, "structure_is_by_analogy": true}], "energy_above_that_mixture_meV_per_atom": 61}, "structure": {"cell": {"a": 4.271, "b": 10.832, "c": 14.384}, "sites": [["La", "4c", 0, 0.0268, 0.25], ["La", "8f", 0, 0.2959, 0.1059], ["Pt", "4c", 0, 0.7521, 0.25], ["Pt", "8f", 0, 0.4202, 0.5881], ["Zn", "4a", 0, 0, 0]], "relaxed_in": "r²SCAN", "before_relaxation": {"source": "a guess, made by putting other elements into another crystal's structure, and relaxing or resizing it with learned potentials", "space_group": "Cmcm", "cell": {"a": 4.192, "b": 10.866, "c": 14.514}, "sites": [["La", "4c", 0, 0.0341, 0.25], ["La", "8f", 0, 0.2998, 0.1049], ["Pt", "4c", 0, 0.7554, 0.25], ["Pt", "8f", 0, 0.4169, 0.5889], ["Zn", "4a", 0, 0, 0]]}}, "notes_on_the_results": {"notes": ["The relaxed crystal is itself among the listed phases, one built by analogy with a form of La₃Ni₃Zn.", "No lower state came from starting with parallel or opposed spins."]}, "run_times": {"relaxation_and_ground_state": ["The learned potential PET-MAD, first guess at the structure, which DFT may not use (14 atoms): 12 s on 4 vCPUs (AMD EPYC).", "Our DFT code, r²SCAN single point, 2 runs (14 atoms): 17 s (40 k-points, spin-polarised) and 32 s (120 k-points, light settings) on 4 vCPUs.", "Our DFT code, r²SCAN single point, 9 runs: from 14 s (14 atoms, 120 k-points, spin-polarised, light settings) to 58 s (28 atoms, 60 k-points, spin-polarised, light settings) on 16 vCPUs (Intel Xeon), summing to 4.9 min.", "Our DFT code, r²SCAN relaxation (14 atoms, 180 k-points, 6 steps): 41 s on 16 vCPUs (Intel Xeon).", "Our DFT code, r²SCAN single point with band energies (14 atoms, 180 k-points, bands at 150 k-points): 69 s on 16 vCPUs (Intel Xeon).", "Our DFT code, r²SCAN single point with density of states (14 atoms, 54 k-points, 432-point k-mesh for the density of states): 17 s on 16 vCPUs (Intel Xeon).", "Our DFT code, r²SCAN+SOC single point with density of states (14 atoms, 54 k-points, 432-point k-mesh for the density of states): 96 s on 16 vCPUs (Intel Xeon).", "Together these used 2.4 vCPU-hours."]}}